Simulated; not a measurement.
{"formula": "Sr2MgIn3", "space_group": "Fmmm", "property": "Bader charges", "method": {"name": "r²SCAN, with Bader's analysis of the density", "program": "our DFT code", "known_error": "In our tests on over 100 crystals, our DFT code's and VASP's mean charges of an element differed by 0.01 e in the median, and by about 0.3 e at most, in perchlorates, where our DFT code's match a calculation with all the electrons."}, "notes": ["Sites are numbered by element in the order of the structure's list, and are given only where an element's atoms differ by 0.05 e or more.", "A Bader charge is not an oxidation state: in a salt it's usually smaller, and in an alloy it also counts how the atoms share the space.", "Our own script averages the atoms' charges, and gives any maximum of the density on a bond between two like atoms of a non-metal or metalloid to those atoms.", "Electrons between the atoms, as in an electride, count as an atom's unless the density has a maximum there."], "caution": "The crystal's structure or ground state is in some doubt; see the notes after the results.", "structure": {"cell": {"a": 8.151, "b": 10.146, "c": 17.58}, "sites": [["Sr", "8f", 0.25, 0.25, 0.25], ["Sr", "8g", 0.2493, 0, 0], ["Mg", "8i", 0, 0, 0.1674], ["In", "8i", 0, 0, 0.3324], ["In", "16m", 0, 0.2505, 0.0839]], "relaxed_in": "r²SCAN", "starting_structure": "a calculated one from the Alexandria database"}, "values": {"mean_charges_e": {"Sr": 1.31, "Mg": 1.13, "In": -1.25}, "charges_of_unlike_sites_e": {"In1": -1.38, "In2": -1.19}, "mean_basin_volumes_Å3": {"Sr": 21.6, "Mg": 13.0, "In": 41.9}}, "ground_state": {"method": "r²SCAN", "program": "our DFT code", "energy_above_hull_meV_per_atom": 39, "magnetic_order": "none"}, "notes_on_the_results": {"notes": ["The remaining notes are on the crystal's structure and ground state.", "Another structure of this formula, one built by analogy with a form of Sr₂AgIn₃, in space group Cm, lies 31 meV per atom below the crystal."]}, "run_times": {"this_property": ["Our DFT code, r²SCAN single point with Bader charges (12 atoms, 252 k-points): 28 s on 16 vCPUs (Intel Xeon)."]}}